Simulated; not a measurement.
{"formula": "Sr2MnHfO6", "space_group": "P4/mmm", "property": "refractive index and optical absorption", "method": {"name": "r²SCAN+U by independent particles, moved to HSE06's gap, without excitons, local fields, phonons or spin–orbit coupling", "program": "dft", "known_error": "We have no test on magnets, and in our tests on 54 other crystals with direct gaps over 1.2 eV, it missed the refractive index measured below the gap by 3% on average."}, "notes": ["HSE06 can hold up moments and open a false gap in a compound that is really a metal, as many with one d electron or a mixed valence are.", "The onsets share the error of HSE06's gap. In our tests on 44 magnetic insulators of 3d metals, HSE06 missed the measured gap, mostly an edge of absorption, by 0.7 eV on average, and was usually too wide.", "The remaining notes are on the crystal's structure and ground state.", "In our tests on oxides, the gap in r²SCAN with a U missed measured ones by 0.5 eV on average, and was about as often too wide as too narrow.", "r²SCAN+U can choose the wrong magnetic order, or give one to a crystal that really has none."], "caution": "Some of these results are doubtful; see the notes after them.", "structure": {"cell": {"a": 4, "c": 7.856}, "sites": [["Sr", "2g", 0, 0, 0.2344], ["Mn", "1c", 0.5, 0.5, 0], ["Hf", "1d", 0.5, 0.5, 0.5], ["O", "2e", 0, 0.5, 0.5], ["O", "2f", 0, 0.5, 0], ["O", "2h", 0.5, 0.5, 0.2353]], "relaxed_in": "r²SCAN+U (U = 1.7 eV on Mn)", "starting_structure": "a guess, made by putting other elements into a known structure and scaling its cell"}, "values": {"refractive_index_at_long_wavelengths": 2.32, "electronic_permittivity": 5.37, "refractive_index_at_589_nm": 2.76, "refractive_index_at_589_nm_by_polarisation": {"across c": 2.95, "along c": 2.33}, "birefringence_at_long_wavelengths": 0.161, "birefringence_at_589_nm": 0.612, "abbe_number": null, "onset_of_direct_absorption_at_1_per_μm_eV": 1.64, "onset_above_band_gap_eV": 0.22, "onset_of_direct_absorption_at_10_per_μm_eV": 2.24, "direct_absorption_at_589_nm_per_μm": 1.1, "efficiency_of_an_ideal_solar_cell_0.5_μm_thick_by_direct_absorption_percent": 20.8}, "ground_state": {"method": "r²SCAN+U", "program": "dft", "energy_above_hull_meV_per_atom": 69, "magnetic_order": "antiferromagnetic"}, "notes_on_the_results": {"notes": ["Every transition is moved up by 0.99 eV, which makes the least direct gap 1.42 eV, as in HSE06. That is also its band gap.", "The transition across r²SCAN+U's least direct gap is forbidden or nearly so: its Kane energy 2|p|²/m is under 0.01 eV. The first transition at that point whose mean Kane energy is 1 eV or more lies 0.81 eV higher.", "Some polarisation reaches 1 per μm at 1.62 eV, and at 2.48 eV all of them do, a spread of 0.86 eV. By axis, it is first reached at 1.62 eV across c and 2.48 eV along c. In between, the strongest absorption falls back to 1.3 per μm, at 1.90 eV.", "Up to 8 eV, the mean ε₂, smoothed by 0.1 eV, has peaks of 3.2 at 2.4 eV, 3.1 at 3.3 eV and 5.3 at 5.4 eV.", "Light of 589 nm lies above the direct gap, so the index there is the real part of a complex one, which we haven't tested and which can change fast with the wavelength. The mean index doesn't rise from 656 nm to 486, where it is 2.56 and 2.45, so it has no Abbe number.", "Sunlight (AM1.5G) offers 32.2 mA/cm² above the band gap of 1.42 eV, of which a film 500 nm thick on a mirror, with no reflection at its front, absorbs 20.4. With only the radiative loss of a perfect absorber with that gap, a film's efficiency would be 20.8%. That is as uncertain as the absorption near the edge.", "The shift exceeds the gap that it corrects, so the strength of the absorption near the edge is uncertain. Where that absorption is strong, the index is uncertain too, even at long wavelengths. In a magnet one shift for all transitions is crude, and those within an ion's own shell, which colour many such crystals, are missing.", "The remaining notes are on the crystal's structure and ground state.", "The crystal lies 69 meV per atom above another structure of this formula, one built by analogy with a form of Sr₂MnMoO₆, in space group I4/m."]}, "run_times": {"this_property": ["HSE06 single point with band energies (20 atoms, 32 k-points, bands at 5 k-points, spin-polarised): 44 s on 16 vCPUs (AMD EPYC).", "r²SCAN+U single point with independent-particle optics (20 atoms, 512 k-points, 194 bands, k·p interpolation between the k-points, spin-polarised): 1.8 min on 16 vCPUs (AMD EPYC).", "r²SCAN+U single point with independent-particle optics (20 atoms, 512 k-points, 1 k-point for the optics, 64 empty bands, spin-polarised): 60 s on 16 vCPUs (AMD EPYC).", "Together these used 57 vCPU-minutes."]}}